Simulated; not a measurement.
{"formula": "Sr5Mo2N7", "space_group": "P-1", "property": "Bader charges", "method": {"name": "r²SCAN, with Bader's analysis of the density", "program": "our DFT code", "known_error": "In our tests on over 100 crystals, our DFT code's and VASP's mean charges of an element differed by 0.01 e in the median, and by about 0.3 e at most, in perchlorates, where our DFT code's match a calculation with all the electrons."}, "notes": ["Sites are numbered by element in the order of the structure's list, and are given only where an element's atoms differ by 0.05 e or more.", "A Bader charge is not an oxidation state: in a salt it's usually smaller, and in an alloy it also counts how the atoms share the space.", "Our own script averages the atoms' charges, and gives any maximum of the density on a bond between two like atoms of a non-metal or metalloid to those atoms.", "The remaining notes are on the crystal's structure and ground state.", "The gap in r²SCAN is typically 20 to 30% too narrow, by our tests."], "structure": {"cell": {"a": 6.453, "b": 9.26, "c": 9.316, "alpha": 64.71, "beta": 83.38, "gamma": 89.38}, "sites": [["Sr", "2i", 0.0959, 0.2087, 0.4241], ["Sr", "2i", 0.2057, 0.4158, 0.6483], ["Sr", "2i", 0.237, 0.0115, 0.0595], ["Sr", "2i", 0.3473, 0.5904, 0.1746], ["Sr", "2i", 0.3972, 0.845, 0.7383], ["Mo", "2i", 0.0783, 0.3563, 0.0252], ["Mo", "2i", 0.3802, 0.785, 0.4134], ["N", "2i", 0.0318, 0.5518, 0.8234], ["N", "2i", 0.0892, 0.8082, 0.9645], ["N", "2i", 0.15, 0.6729, 0.3989], ["N", "2i", 0.2694, 0.9491, 0.4584], ["N", "2i", 0.3476, 0.2991, 0.0514], ["N", "2i", 0.451, 0.1359, 0.783], ["N", "2i", 0.4672, 0.3465, 0.4223]], "relaxed_in": "r²SCAN", "starting_structure": "a measured one from the Crystallography Open Database"}, "values": {"mean_charges_e": {"Sr": 1.5, "Mo": 1.92, "N": -1.62}, "charges_of_unlike_sites_e": {"Mo1": 1.77, "Mo2": 2.07, "N1": -1.57, "N2": -1.62, "N3": -1.63, "N4": -1.62, "N5": -1.59, "N6": -1.64, "N7": -1.65}, "mean_basin_volumes_Å3": {"Sr": 18.3, "Mo": 12.6, "N": 19.0}}, "ground_state": {"method": "r²SCAN", "program": "our DFT code", "energy_above_hull_meV_per_atom": 0, "magnetic_order": "none"}, "run_times": {"this_property": ["Our DFT code, r²SCAN single point with Bader charges (28 atoms, 80 k-points): 22 s on 16 vCPUs (AMD EPYC)."]}}